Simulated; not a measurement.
{"formula": "La4GeSe2S", "space_group": "Imma", "property": "electric field gradients and quadrupole couplings", "method": {"name": "r²SCAN+rVV10", "program": "dft", "known_error": "In our tests on 74 crystals, 83 quadrupole couplings of various elements lay typically 10% from the measured ones, and within 25% four times in five, though small ones can be far off."}, "notes": ["The gradients are for atoms at rest. Vzz is the tensor's principal value of largest size. A coupling is the size of eQVzz/h, for the isotope's tabulated quadrupole moment Q (Stone, IAEA, INDC(NDS)-0833, 2021). A site's number counts its element's sites in the structure's order."], "caution": "Some of these results are doubtful; see the notes after them.", "values": {"sites": {"La1": {"Vzz_1e21_V_per_m2": -6.0, "asymmetry": 0.02, "Vzz_axis": "along c (along its bonds to Ge and Se)", "isotope": "139La", "quadrupole_coupling_size_MHz": 29.9, "highest_NQR_line_MHz": 6.4}, "La2": {"Vzz_1e21_V_per_m2": 5.97, "asymmetry": 0.16, "Vzz_axis": "along c (along its bonds to S and Se)", "isotope": "139La", "quadrupole_coupling_size_MHz": 29.7, "highest_NQR_line_MHz": 6.35}, "Ge": {"Vzz_1e21_V_per_m2": 0.62, "asymmetry": 0.93, "isotope": "73Ge", "quadrupole_coupling_size_MHz": 2.93, "highest_NQR_line_MHz": 0.452}, "Se1": {"Vzz_1e21_V_per_m2": -1.99, "asymmetry": 0.58}, "Se2": {"Vzz_1e21_V_per_m2": -2.24, "asymmetry": 0.18}, "S": {"Vzz_1e21_V_per_m2": -0.86, "asymmetry": 0.6, "isotope": "33S", "quadrupole_coupling_size_MHz": 1.44, "highest_NQR_line_MHz": 0.761}}}, "structure": {"cell": {"a": 8.592, "b": 8.62, "c": 12.167}, "sites": [["La", "8h", 0, 0.0073, 0.7542], ["La", "8i", 0.2441, 0.25, 0.9967], ["Ge", "4a", 0, 0, 0], ["Se", "4b", 0, 0, 0.5], ["Se", "4c", 0.25, 0.25, 0.25], ["S", "4d", 0.25, 0.25, 0.75]], "relaxed_in": "r²SCAN+rVV10", "starting_structure": "a calculated one from the Alexandria database"}, "ground_state": {"method": "r²SCAN+rVV10", "program": "dft", "energy_above_hull_meV_per_atom": 9, "magnetic_order": "none"}, "notes_on_the_results": {"notes": ["At Ge, Se1, Se2 and S, a coarser mesh of k-points may change the gradient by up to a quarter, or by 0.04 × 10²¹ V/m² where it is small.", "Where the asymmetry is near 1, Vzz's sign and axis say little."]}, "run_times": {"this_property": ["r²SCAN+rVV10 single point with electric field gradients, 2 runs (16 atoms): 21 s (192 k-points) and 28 s (432 k-points) on 16 vCPUs (AMD EPYC)."]}}